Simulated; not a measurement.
{"formula": "K4SnO4", "space_group": "P-1", "property": "point defect", "of": {"defect": "Sn vacancy"}, "method": {"name": "r²SCAN supercell at one k-point, searched from several starting structures in PBEsol, corrected for its size, and set against HSE06's band edges", "program": "VASP 6.6.1, with our DFT code for the band edges and the permittivity, and pydefect 0.10.1 for the correction"}, "notes": ["Charges from +4 to −4 were calculated, in a supercell of 54 atoms whose images lie 10.7 Å apart. There, at one mean-value k-point, away from Γ, VASP relaxed 72 defect structures with PBEsol, and then, with r²SCAN, the best at each charge that the defect held. A relaxation stops, often at its first step in the second functional, once it is predicted to gain under 4 meV more in the first or 8 meV in the second, and that gain is counted. One that runs out of steps may have up to 50 meV left. The size correction (after Kumagai and Oba) uses a static permittivity of 6.7 to 8.1 by axis.", "The remaining notes are on the crystal's structure and ground state.", "The gap in r²SCAN is typically 20 to 30% too narrow, by our tests."], "caution": "Some of these results are doubtful; see the notes after them.", "values": {"stable_charges": null, "transition_levels": null, "formation_energy_with_fermi_level_at_valence_band_top_eV": null, "formation_energy_with_fermi_level_in_mid_gap_eV": null}, "structure": {"cell": {"a": 6.502, "b": 6.516, "c": 9.736, "alpha": 71.77, "beta": 79.76, "gamma": 67.15}, "sites": [["K", "2i", 0.2224, 0.4604, 0.1157], ["K", "2i", 0.2417, 0.2622, 0.5258], ["K", "2i", 0.2573, 0.9129, 0.3314], ["K", "2i", 0.2746, 0.0112, 0.9409], ["Sn", "2i", 0.2785, 0.6549, 0.7467], ["O", "2i", 0.0327, 0.7964, 0.8787], ["O", "2i", 0.1324, 0.66, 0.585], ["O", "2i", 0.4641, 0.3419, 0.8544], ["O", "2i", 0.4679, 0.8468, 0.6921]], "relaxed_in": "r²SCAN", "starting_structure": "a measured one from the Crystallography Open Database"}, "ground_state": {"method": "r²SCAN", "program": "our DFT code", "energy_above_hull_meV_per_atom": 0, "magnetic_order": "none"}, "notes_on_the_results": {"notes": ["The band edges are HSE06's, by our DFT code, 4.0 eV apart. Aligned by the mean electrostatic potential, HSE06's valence-band top lies 0.77 eV below r²SCAN's, and its conduction-band bottom 0.29 eV above r²SCAN's, whose gap is 2.96 eV with the supercell's settings. These values leave out spin–orbit coupling, which hardly changes the ground state's gap. Unless it is said below, a deep level stays put while those edges move, so its depth changes by that edge's shift.", "The defect's levels aren't settled, since at a charge of −2 the whole cell rearranged. Started from the same rearrangement, the perfect supercell gains nothing that matters in PBEsol, so the rearrangement is the defect's own, and reaches too far for this cell.", "The study goes on without counting those runs of the defect, so none of the numbers below is settled. As the Fermi level rises through the gap, the defect's charge goes from +3 to +2, then +1, then 0, then −1, then −2. (+3/+2) lies 0.14 eV above the valence-band top and 3.87 eV below the conduction-band bottom. (+2/+1) lies 1.16 eV above the valence-band top and 2.84 eV below the conduction-band bottom. (+1/0) lies 2.27 eV above the valence-band top and 1.74 eV below the conduction-band bottom. (0/−1) lies 2.99 eV above the valence-band top and 1.02 eV below the conduction-band bottom. (−1/−2) lies 3.38 eV above the valence-band top and 0.63 eV below the conduction-band bottom.", "At a charge of −2, one K atom nearby moves 2.8 Å, into the empty site, and then has 4 O at 2.51 to 2.62 Å and 1 K at 3.04 Å, and two O have formed a bond of 1.51 Å. At a charge of −1, with one unpaired electron and 85% of the atoms' spin on two O, one K atom nearby moves 2.5 Å towards the site, and then has 4 O at 2.50 to 2.66 Å, and two O have formed a bond of 1.47 Å. At a charge of 0, one K atom nearby moves 1.8 Å towards the site, and then has 4 O at 2.56 to 2.77 Å and 1 K at 3.10 Å, while one other K atom moves 0.9 Å towards the site, and 4 atoms have between them formed 2 O–O bonds of 1.51 Å. At a charge of +1, with one unpaired electron and 97% of the atoms' spin on four O, one O atom nearby moves 1.7 Å, and then has 1 O at 1.43 Å, while one other O atom moves 1.5 Å, and 4 atoms have between them formed 2 O–O bonds of 1.43 Å. At a charge of +2, one O atom nearby moves 1.7 Å, into the empty site, and then has 1 O at 1.40 Å, while one other O atom moves 1.5 Å towards the site, and 4 atoms have between them formed 2 O–O bonds of 1.40 Å.", "Formation energy, not settled: 2.30 eV with the Fermi level in mid-gap (−1.01 eV at the valence-band top and 0.92 eV at the conduction-band bottom), under the conditions of growth that favour the defect most, with a chemical potential, counted from the element at 0 K, of −5.64 eV for Sn, in equilibrium with solid K₂O₂ from the Materials Project. Under the conditions that favour it least, it costs 5.14 eV more. Where the energy is below zero, the defect would form until it had moved the Fermi level.", "At a charge of 0 the defect can capture a hole from the valence-band top, which frees 2.27 eV. Its luminescence isn't settled, since its levels aren't, so these numbers are only for information. The atoms then move, by 5.5 amu^½ Å in mass-weighted distance, and give 1.17 eV to phonons, so the emission peaks at 1.10 eV. Of that relaxation, 0.44 eV is the correction for the cell's size, mostly for the ions' polarisation beyond it. The motion and its forces are only those within the cell. By the forces that set off that motion, the phonons' mean energy is 58 meV, and so the Huang–Rhys factor is 20. That makes the band 0.61 eV wide at half its height in the cold, and 0.68 eV at 300 K. The two states' parabolas cross 0.26 eV up, which is the classical barrier to capture without light. Any error in HSE06's gap passes into these energies.", "At a charge of +4, 0 and −2 at least one starting structure didn't settle, or rearranged the whole cell, and is left out. At a charge of −2 or above, the vacancy's holes can bond the anions around it in many ways. So further starting structures brought those anions together, or moved one towards the empty site. The most promising new structures, if any, were also relaxed in r²SCAN, and count where it finds them clearly lower. A still lower one isn't ruled out. That near the valence-band top, and at so high a charge, (+3/+2) may not lie in the gap at all, given the error of the correction for the cell's size.", "These further numbers aren't settled. Another state at a charge of −2 isn't counted, since the whole cell rearranged. If it is counted, then by r²SCAN's own states, at +4, +3, +2, +1, 0, −1, −2, −3 and −4, (0/−2) lies 1.08 eV below the conduction-band bottom.", "At a charge of −2 it has in effect become K on Sn's site beside a vacancy of K. No barrier to that change was calculated, so a plain vacancy may persist, with other levels. Only the nearest neighbours are listed, so longer bonds may be left out."], "on_the_method": {"known_error": "This sort of defect wasn't checked systematically, but donors' levels deeper than 0.1 eV were 0.4 eV from measured ones on average, and anion vacancies' 0.6 eV; formation energies were 0.5 eV off for Schottky and Frenkel pairs, nearly all in halides, and a like calculation of neutral oxygen vacancies was 0.8 eV off."}}, "run_times": {"this_property": ["Our DFT code, r²SCAN single point (18 atoms, 32 k-points): 11 s on 4 vCPUs (AMD EPYC 9R14).", "Our DFT code, HSE06 single point with band energies (18 atoms, 32 k-points, bands at 1 k-point): 6.8 min on 16 vCPUs (AMD EPYC).", "Our DFT code, r²SCAN single point with band energies (18 atoms, 60 k-points, bands at 4 k-points): 9 s on 16 vCPUs (AMD EPYC).", "Our DFT code, r²SCAN DFPT Γ-point phonons, permittivity and Born charges with their ground state (18 atoms, 32 k-points, further k-points of its own for the field's response): 52 s on 16 vCPUs (AMD EPYC).", "pydefect, finite-size charge corrections, 69 runs: 2 to 4 s each on 4 vCPUs, summing to 2.6 min.", "Its runs, timed or not, include those on the perfect crystal, and any on an element, but not those behind its hull of competing phases."]}}